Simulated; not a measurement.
{"formula": "Y5Pd2In", "space_group": "I4/mcm", "property": "Bader charges", "method": {"name": "r²SCAN, with Bader's analysis of the density", "program": "our DFT code", "known_error": "In our tests on over 100 crystals, our DFT code's and VASP's mean charges of an element differed by 0.01 e in the median, and by about 0.3 e at most, in perchlorates, where our DFT code's match a calculation with all the electrons."}, "notes": ["A Bader charge is not an oxidation state: in a salt it's usually smaller, and in an alloy it also counts how the atoms share the space.", "Our own script averages the atoms' charges, and gives any maximum of the density on a bond between two like atoms of a non-metal or metalloid to those atoms.", "Electrons between the atoms, as in an electride, count as an atom's unless the density has a maximum there."], "caution": "The crystal's structure or ground state is in some doubt; see the notes after the results.", "structure": {"cell": {"a": 7.845, "c": 13.588}, "sites": [["Y", "4c", 0, 0, 0], ["Y", "16l", 0.1592, 0.6592, 0.1401], ["Pd", "8h", 0.3668, 0.8668, 0], ["In", "4a", 0, 0, 0.25]], "relaxed_in": "r²SCAN", "starting_structure": "a calculated one from the Alexandria database"}, "values": {"mean_charges_e": {"Y": 1.39, "Pd": -2.2, "In": -2.49}, "mean_basin_volumes_Å3": {"Y": 19.5, "Pd": 32.5, "In": 45.3}, "electrons_outside_the_atoms_per_formula_unit": 0.1}, "ground_state": {"method": "r²SCAN", "program": "our DFT code", "energy_above_hull_meV_per_atom": 16, "magnetic_order": "ferromagnetic", "kind_of_order_is_decided_in_this_method": false}, "notes_on_the_results": {"notes": ["The density has maxima away from the nuclei, whose 0.10 electrons per formula unit belong to no atom.", "The remaining notes are on the crystal's structure and ground state.", "The magnetic order is undecided, since a rougher run with opposed spins, which are slight within the atomic spheres, ended near or below parallel spins and wasn't followed up. DFT often gives a metal weak moments that the real one lacks, so this one's may not be real."]}, "run_times": {"this_property": ["Our DFT code, r²SCAN single point with Bader charges (16 atoms, 245 k-points, spin-polarised): 54 s on 16 vCPUs (AMD EPYC)."]}}